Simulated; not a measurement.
{"material": "amorphous Ta₆₆Zn₃₄ oxide", "family": "optical oxide films and glasses", "design": {"base": "Ta", "second": "Zn", "second_percent": 34, "third": null, "third_percent": 0, "fourth": null, "fourth_percent": 0}, "nominal_atomic_percent": {"O": 66.56, "Ta": 22.07, "Zn": 11.37}, "method": "One cell of this glass, which learned potentials quenched from the melt and DFT then relaxed. One cell's values scatter about the glass's. Springs kept the hot anions from pairing. So fast a quench leaves more disorder than a real glass has, and the composition may really crystallise or unmix. VASP then calculated the cells in r²SCAN+rVV10 at one k-point, without spin. A cell counts as relaxed if no force is over 0.15 eV/Å. A learned potential proposes how the ions follow a strain or a field, and directions in which it slides are pinned. That can leave one cell's modulus a fifth too high. The moduli are Voigt's averages, an upper bound. Neighbours are counted within 1.32 times the cation's usual distance to its three nearest anions, and their means are over the cations. The mean bond length averages each kind of bond's median. The formation energy is from the elements' crystals and molecules, whose runs had their own cutoff and k-meshes, with no correction. The electrons' responses are plain r²SCAN's. The spectrum is of independent electrons on a finer mesh, with the empty bands raised by HSE06's shift. Tauc's line is fitted where α is 30,000 to 200,000 per cm, and no gap is given where it ends well below the cells' lowest transitions. The index is at 633 nm, from ε∞ in a finite field, with that spectrum's dispersion.", "check_against_measurements": {"summary": "Against measurements on dense films and bulk glasses of oxides and oxynitrides, this method's mean error, and its root-mean-square error in a change, were: density 1% low and 5% (45 cases); Young's modulus 18% low and 21% (29 cases); index 1% high and 3% (34 cases); dielectric constant κ 3% low and 37% (76 cases); Tauc gap 13% low and 23% (31 cases, and 1 with no value). Over amorphous materials of all sorts, they were 1% high and 2% for 50 bond lengths, and 1% high and 13% for 53 coordination numbers. No formation energy or thermal conductivity was compared.", "properties": {"density": {"bar": "met", "least_change_taken_as_resolved": "12%"}, "Young's modulus": {"bar": "missed, with an error in a change of 21% (23% among films), against a bar of 11% and 64% for predicting no change", "least_change_taken_as_resolved": "26%"}, "refractive index": {"bar": "missed, with an error in a change of 4.1% among films, against a bar of 3.5% and 19% for predicting no change", "least_change_taken_as_resolved": "7%"}, "dielectric constant κ": {"bar": "missed, with an error in a change of 37% (45% among films), against a bar of 15% and 90% for predicting no change", "least_change_taken_as_resolved": "57%"}, "Tauc gap": {"bar": "missed, with an error in a change of 23%, against a bar of 9% and 39% for predicting no change", "least_change_taken_as_resolved": "26%"}, "mean bond length": {"bar": "missed, with an error in a change of 2.7% among films, against a bar of 2% and 22% for predicting no change", "least_change_taken_as_resolved": "4%"}, "mean coordination number": {"bar": "missed, with an error in a change of 13% (15% among films), against a bar of 10% and 69% for predicting no change", "least_change_taken_as_resolved": "17%"}}}, "atoms_in_the_cell": {"O": 66, "Ta": 22, "Zn": 11}, "density_g_per_cm3": 7.598, "youngs_modulus_gpa": 120.899, "mean_coordination": 5.364, "mean_bond_length_angstrom": 1.967, "formation_energy_ev_per_atom": -2.732, "static_dielectric_constant": 19.793, "refractive_index": 2.139, "tauc_gap_ev": 4.603, "bulk_modulus_gpa": 98.159, "shear_modulus_gpa": 46.689, "electronic_dielectric_constant": 4.39, "hse06_gap_between_levels_at_gamma_ev": 4.679, "failures": [], "structure_from_the_learned_potential": {"cubic_cell_side_angstrom": 10.81, "positions_angstrom": {"O": [[8.074, 9.919, 5.61], [2.779, 9.502, 0.809], [4.418, 1.363, 6.197], [4.993, 7.396, 0.184], [8.588, 5.674, 7.574], [0.21, 5.877, 2.004], [9.87, 9.775, 10.226], [6.918, 1.74, 6.92], [3.058, 9.311, 5.083], [6.361, 8.738, 3.433], [7.458, 7.092, 5.624], [9.495, 3.214, 8.726], [8.26, 10.327, 1.889], [8.899, 3.401, 6.106], [8.551, 7.006, 1.932], [2.433, 6.368, 0.46], [3.15, 1.306, 0.512], [5.598, 2.128, 9.095], [9.607, 6.481, 9.967], [6.736, 4.341, 5.314], [2.385, 1.634, 3.893], [9.349, 8.566, 3.766], [5.846, 5.694, 2.442], [0.375, 10.443, 4.289], [0.631, 4.585, 10.47], [7.256, 5.56, 0.105], [7.337, 0.9, 3.842], [5.535, 9.179, 5.861], [3.099, 3.175, 9.613], [2.733, 4.531, 5.402], [0.605, 0.138, 1.641], [1.05, 7.276, 4.295], [8.82, 5.273, 3.64], [0.032, 8.178, 1.357], [1.189, 2.883, 2.218], [2.182, 6.747, 6.886], [4.756, 4.836, 10.805], [4.28, 10.338, 3.056], [5.237, 10.023, 10.596], [6.453, 7.258, 8.101], [1.063, 7.95, 9.848], [1.485, 2.003, 7.725], [9.888, 0.8, 7.608], [0.74, 9.172, 7.199], [7.414, 8.075, 10.153], [4.424, 3.356, 4.131], [3.194, 4.522, 2.109], [7.266, 3.35, 2.396], [10.053, 6.251, 5.384], [8.804, 8.801, 7.834], [9.27, 4.261, 1.084], [9.581, 1.928, 2.905], [0.835, 4.56, 4.06], [4.037, 8.034, 8.458], [8.622, 1.855, 0.276], [0.454, 4.404, 6.92], [6.289, 9.94, 8.164], [1.268, 10.522, 9.437], [0.215, 2.108, 5.174], [6.767, 4.529, 8.848], [4.384, 4.647, 7.575], [4.65, 6.75, 5.144], [3.711, 0.453, 8.565], [5.905, 1.111, 1.419], [0.679, 2.029, 10.44], [3.833, 7.476, 2.734]], "Ta": [[8.322, 5.368, 5.75], [4.262, 0.011, 1.212], [1.171, 5.677, 5.723], [0.478, 1.13, 3.284], [0.499, 6.442, 0.168], [2.269, 1.407, 9.314], [9.985, 3.101, 10.503], [4.07, 6.204, 1.342], [4.927, 3.923, 9.24], [5.532, 8.475, 9.577], [7.651, 5.274, 1.885], [0.949, 9.584, 0.395], [10.223, 9.93, 8.326], [7.655, 1.571, 1.919], [5.443, 0.801, 7.72], [7.853, 6.312, 9.276], [4.524, 8.451, 4.263], [7.167, 8.659, 6.688], [10.136, 6.889, 3.383], [2.541, 3.579, 3.631], [10.623, 2.568, 6.856], [7.856, 9.766, 3.697]], "Zn": [[3.559, 0.395, 4.749], [8.701, 8.715, 0.71], [1.122, 8.996, 5.262], [10.284, 3.876, 2.781], [7.74, 3.181, 7.886], [2.117, 8.206, 8.241], [4.217, 3.344, 6.101], [2.16, 3.549, 0.574], [7.367, 2.377, 5.093], [4.194, 6.576, 7.042], [5.314, 5.111, 4.231]]}}, "structure_relaxed_by_dft": {"cubic_cell_side_angstrom": 10.795, "positions_angstrom": {"O": [[8.056, 9.924, 5.612], [2.79, 9.509, 0.8], [4.387, 1.372, 6.2], [4.997, 7.396, 0.197], [8.582, 5.672, 7.552], [0.211, 5.843, 2.014], [9.843, 9.76, 10.232], [6.898, 1.727, 6.899], [3.045, 9.306, 5.081], [6.353, 8.73, 3.437], [7.448, 7.093, 5.612], [9.498, 3.222, 8.707], [8.223, 10.327, 1.879], [8.882, 3.4, 6.102], [8.544, 7.014, 1.917], [2.432, 6.384, 0.444], [3.132, 1.356, 0.51], [5.594, 2.106, 9.08], [9.6, 6.432, 9.952], [6.715, 4.341, 5.31], [2.365, 1.617, 3.89], [9.34, 8.56, 3.766], [5.818, 5.685, 2.431], [0.34, 10.412, 4.287], [0.661, 4.545, 10.492], [7.218, 5.578, 0.101], [7.31, 0.903, 3.835], [5.514, 9.215, 5.876], [3.098, 3.158, 9.539], [2.766, 4.537, 5.38], [0.587, 0.128, 1.647], [1.073, 7.259, 4.288], [8.801, 5.288, 3.63], [0.07, 8.137, 1.379], [1.168, 2.861, 2.216], [2.198, 6.73, 6.888], [4.737, 4.823, 10.787], [4.279, 10.326, 3.054], [5.25, 10.033, 10.616], [6.429, 7.246, 8.081], [1.022, 7.944, 9.828], [1.501, 1.972, 7.667], [9.866, 0.793, 7.614], [0.745, 9.156, 7.195], [7.411, 8.067, 10.117], [4.426, 3.33, 4.114], [3.176, 4.519, 2.091], [7.252, 3.364, 2.398], [10.054, 6.238, 5.373], [8.797, 8.76, 7.821], [9.239, 4.271, 1.072], [9.541, 1.929, 2.89], [0.846, 4.528, 4.074], [4.044, 8.04, 8.46], [8.593, 1.87, 0.264], [0.472, 4.377, 6.906], [6.315, 9.923, 8.18], [1.259, 10.488, 9.416], [0.183, 2.09, 5.16], [6.781, 4.503, 8.844], [4.41, 4.66, 7.564], [4.656, 6.751, 5.14], [3.716, 0.411, 8.572], [5.869, 1.16, 1.426], [0.672, 1.997, 10.392], [3.823, 7.459, 2.746]], "Ta": [[8.31, 5.365, 5.725], [4.248, 0.048, 1.217], [1.191, 5.667, 5.71], [0.455, 1.127, 3.291], [0.506, 6.418, 0.178], [2.257, 1.401, 9.273], [9.977, 3.1, 10.487], [4.073, 6.202, 1.34], [4.929, 3.911, 9.22], [5.537, 8.491, 9.578], [7.634, 5.281, 1.874], [0.952, 9.564, 0.399], [10.216, 9.905, 8.333], [7.638, 1.582, 1.915], [5.425, 0.778, 7.702], [7.848, 6.299, 9.247], [4.522, 8.455, 4.264], [7.157, 8.655, 6.692], [10.136, 6.895, 3.378], [2.549, 3.561, 3.617], [10.596, 2.564, 6.85], [7.851, 9.765, 3.697]], "Zn": [[3.566, 0.399, 4.75], [8.661, 8.718, 0.714], [1.113, 8.987, 5.267], [10.274, 3.888, 2.76], [7.732, 3.144, 7.883], [2.122, 8.192, 8.242], [4.228, 3.345, 6.103], [2.201, 3.469, 0.578], [7.34, 2.382, 5.077], [4.216, 6.588, 7.048], [5.297, 5.106, 4.222]]}}, "run_times": ["melt and quench on the learned potential PET-MAD-S 1.6 (with VASP's single points, to correct its pressure), 6 runs (99 to 101 atoms): 3,902 to 5,579 s each on 4 vCPUs (Intel Xeon).", "r²SCAN+rVV10 relaxation in VASP, 6 runs (99 to 101 atoms): 878 to 1,748 s each on 16 vCPUs (AMD EPYC, Intel Xeon).", "r²SCAN response to a field in VASP, 4 runs (99 to 101 atoms): 1,173 to 4,194 s each on 16 vCPUs (AMD EPYC, Intel Xeon).", "r²SCAN+rVV10 force constants in VASP, 4 runs (99 to 101 atoms): 1,387 to 2,171 s each on 16 vCPUs (AMD EPYC).", "r²SCAN+rVV10 elastic constants in VASP, 6 runs (99 to 101 atoms): 2,450 to 3,135 s each on 16 vCPUs (AMD EPYC, Intel Xeon).", "HSE06 levels in VASP, 4 runs (99 to 101 atoms): 305 to 367 s each on 16 vCPUs (AMD EPYC).", "r²SCAN optical spectrum in VASP, 4 runs (99 to 101 atoms): 902 to 1,400 s each on 16 vCPUs (AMD EPYC, Intel Xeon).", "r²SCAN response to a field in VASP (again, by damped steps, as the Born charges had missed their sum rule) (101 atoms): 3,759 s on 16 vCPUs (Intel Xeon)."]}